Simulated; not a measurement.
{"formula": "Zn3As2", "space_group": "P4_2/nmc", "property": "relaxed structure and ground state", "method": {"name": "AM05", "program": "VASP 6.6.1", "in_general": "The crystal is relaxed with density functional theory in VASP, a plane-wave PAW code, using AM05, a GGA functional, with spin. DFT starts from a learned potential's guess (PET-MAD or PET-OMat) where that lies near the starting structure, and from the starting structure too where the guess goes far. A few collinear magnetic orders are tried wherever a moment survives, and the relaxation keeps the starting symmetry unless such an order lowers it. All this is at 0 K, for perfectly ordered crystals, without zero-point energy, spin–orbit coupling, a Hubbard U or long-range dispersion forces. VASP gives the energies, forces and stresses, and our own optimiser moves the atoms and the cell, with the stress corrected for the finite cutoff."}, "structure": {"origin_choice": 2, "cell": {"a": 8.282, "c": 11.643}, "sites": [["Zn", "8g", 0.25, 0.0239, 0.1373], ["Zn", "8g", 0.25, 0.5016, 0.3911], ["Zn", "8g", 0.25, 0.5217, 0.8668], ["As", "4c", 0.75, 0.25, -0.0007], ["As", "4d", 0.25, 0.25, 0.4974], ["As", "8f", -0.0013, 1.0013, 0.25]], "relaxed_in": "AM05", "starting_structure": "a calculated one from the Materials Project", "before_relaxation": {"space_group": "P4_2/nmc", "origin_choice": 2, "cell": {"a": 8.327, "c": 11.736}, "sites": [["Zn", "8g", 0.25, 0.0304, 0.1362], ["Zn", "8g", 0.25, 0.5032, 0.3962], ["Zn", "8g", 0.25, 0.528, 0.8601], ["As", "4c", 0.75, 0.25, 0.0033], ["As", "4d", 0.25, 0.25, 0.4963], ["As", "8f", 0.0023, 0.9977, 0.25]]}}, "values": {"volume_Å3_per_atom": 19.96, "density_g_per_cm3": 5.76, "formation_energy_eV_per_atom": -0.096, "band_gap_eV": 0.0, "magnetic_order": "none"}, "notes_on_the_results": {"notes": ["Relaxed Zn₃As₂: space group P4_2/nmc, 40 atoms in the primitive cell, 19.96 Å³ per atom, 5.76 g/cm³", "Neighbours: Zn1 has 4 As (2 at 2.47, 1 at 2.48 and 1 at 2.77 Å) and 4 Zn (1 at 2.96, 2 at 3.08 and 1 at 3.17 Å) [ZnAs₄ tetrahedron, uneven bonds, angles 104 to 115°]. Zn2 has 4 As (1 at 2.41, 1 at 2.42 and 2 at 2.65 Å) and 5 Zn (1 at 2.96 and 4 at 3.08 Å) [ZnAs₄ tetrahedron, angles 103 to 118°]. Zn3 has 4 As (1 at 2.45, 2 at 2.47 and 1 at 2.72 Å) and 3 Zn (2 at 3.08 and 1 at 3.17 Å) [ZnAs₄ tetrahedron, uneven bonds, angles 105 to 114°]. As1 has 6 Zn (2 at 2.41, 2 at 2.45 and 2 at 2.77 Å). As2 has 6 Zn (2 at 2.42, 2 at 2.48 and 2 at 2.72 Å). As3 has 6 Zn (4 at 2.47 and 2 at 2.65 Å).", "Formation energy: −0.096 eV per atom, from hcp Zn (space group P6_3/mmc) and grey As (space group R-3m).", "Magnetism: no moments. No lower state came from starting with parallel spins.", "Band gap (AM05): none, as the valence and conduction bands overlap, by at least 0.03 eV. The density of states at the Fermi level, averaged over about 0.1 eV, is under 0.02 per eV per atom."]}, "run_times": {"this_calculation": ["The learned potential PET-MAD, first guess at the structure, which DFT may not use (40 atoms): 9 s on 4 vCPUs (AMD EPYC).", "VASP, AM05 single point, 4 runs (40 atoms): from 4.1 min (36 k-points, light settings) to 17 min (64 k-points) on 32 vCPUs (AMD EPYC), summing to 40 min.", "The learned potential PET-OMat, finite-difference Hessian to precondition DFT's relaxation (40 atoms): 12 s on 4 vCPUs (AMD EPYC).", "VASP, AM05 relaxation (40 atoms, 36 k-points, 5 steps): 53 min on 32 vCPUs (AMD EPYC).", "VASP, AM05 single point with band energies (40 atoms, 64 k-points, bands at 123 k-points): 64 min on 32 vCPUs (AMD EPYC).", "Together these used 83 vCPU-hours."]}}